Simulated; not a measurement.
{"formula": "Zn2TiF8", "space_group": "C2/m", "property": "Seebeck coefficient against doping and temperature", "of": {"carriers": "electrons"}, "method": {"name": "Boltzmann equation at a constant relaxation time, on HSE06's bands with spin–orbit coupling, as our own script fitted them to its levels and r²SCAN's", "program": "The DFT code and BoltzTraP2 26.3.1", "known_error": "In our only tests with gaps over 1 eV in r²SCAN, on three oxides and TiCoSb, whose gaps reach 2.2 eV, it fell short of all 14 measured coefficients, typically by a third."}, "notes": ["BoltzTraP2 interpolated the bands from 421 k-points that symmetry leaves distinct, and misses further points near the edges by about 1 meV.", "Each mass is that of one parabolic band with as many electrons and the same conductivity or Seebeck coefficient.", "The values without an axis are for grains of all orientations side by side. In so low a symmetry the axes are the conductivity's principal ones, which are found anew at each doping and temperature.", "While one sign of carrier conducts, the coefficient depends on how the relaxation time changes with energy, and not on its length. The second set of values has scattering in proportion to the density of states, which in doped crystals missed measurements by more, nearly always falling short, and sometimes had the wrong sign.", "Doping only moves the Fermi level in the static crystal's bands, which is crude at 10²¹ per cm³. Phonon drag and polarons are left out, and whether the crystal can be so doped or so heated isn't calculated.", "The remaining notes are on the crystal's structure and ground state.", "The gap of a halide in r²SCAN is typically 25 to 35% too narrow, by our tests."], "caution": "Some of these results are doubtful; see the notes after them.", "structure": {"cell": {"a": 9.083, "b": 6.737, "c": 4.235, "beta": 92.5}, "sites": [["Zn", "4i", 0.3784, 0, 0.7343], ["Ti", "2a", 0, 0, 0], ["F", "4i", 0.164, 0, 0.7459], ["F", "4i", 0.4006, 0, 0.2475], ["F", "8j", 0.0971, 0.1995, 0.2355]], "relaxed_in": "r²SCAN", "starting_structure": "a calculated one from the Alexandria database"}, "values": {"net_doping_per_cm3": [1e+18, 1e+19, 1e+20, 1e+21], "seebeck_coefficient_microvolt_per_K": {"300 K": [-707, -509, -313, -138], "600 K": [-799, -601, -403, -209], "900 K": [-841, -642, -444, -246]}, "seebeck_coefficient_with_scattering_by_density_of_states_microvolt_per_K": {"300 K": [-628, -430, -235, -62], "600 K": [-734, -536, -338, -145], "900 K": [-790, -592, -394, -196]}, "seebeck_coefficient_by_axis_microvolt_per_K": {"best conducting": {"300 K": [-708, -510, -314, -140], "600 K": [-802, -603, -405, -211], "900 K": [-844, -645, -447, -249]}, "second": {"300 K": [-695, -497, -302, -125], "600 K": [-791, -593, -395, -202], "900 K": [-838, -640, -441, -244]}, "third": {"300 K": [-720, -521, -326, -151], "600 K": [-804, -606, -407, -212], "900 K": [-840, -641, -443, -244]}}, "conductivity_over_relaxation_time_1e18_per_ohm_m_s": {"300 K": [0.0036, 0.036, 0.35, 2.8], "600 K": [0.0017, 0.017, 0.17, 1.5], "900 K": [0.00099, 0.0099, 0.098, 0.91]}, "conductivity_over_relaxation_time_by_axis_1e18_per_ohm_m_s": {"best conducting": {"300 K": [0.0044, 0.044, 0.43, 3.4], "600 K": [0.0021, 0.021, 0.21, 1.9], "900 K": [0.0012, 0.012, 0.12, 1.1]}, "second": {"300 K": [0.0036, 0.036, 0.35, 2.6], "600 K": [0.0016, 0.016, 0.16, 1.4], "900 K": [0.00088, 0.0088, 0.087, 0.8]}, "third": {"300 K": [0.0029, 0.029, 0.28, 2.4], "600 K": [0.0015, 0.015, 0.15, 1.3], "900 K": [0.00085, 0.0085, 0.085, 0.79]}}, "fermi_level_above_the_conduction_band_bottom_eV": {"300 K": [-0.15, -0.09, -0.03, 0.04], "600 K": [-0.38, -0.26, -0.14, -0.02], "900 K": [-0.64, -0.46, -0.28, -0.1]}, "conductivity_mass_in_electron_masses": {"300 K": [7.8, 7.8, 8.0, 10], "600 K": [16, 16, 16, 19], "900 K": [28, 28, 29, 31]}, "seebeck_mass_in_electron_masses": {"300 K": [5.2, 5.2, 5.3, 5.5], "600 K": [5.3, 5.3, 5.3, 5.2], "900 K": [4.9, 4.9, 4.9, 4.7]}, "highest_power_factor_over_relaxation_time_1e10_W_per_m_K2_s": {"300 K": 5.6, "600 K": 6.6, "900 K": 5.5}, "doping_at_that_power_factor_per_cm3": {"300 K": 7e+20, "600 K": 1e+21, "900 K": 1e+21}, "seebeck_coefficient_at_that_power_factor_microvolt_per_K": {"300 K": -167, "600 K": -209, "900 K": -246}, "gap_of_these_bands_eV": 5.77}, "ground_state": {"method": "r²SCAN", "program": "dft", "energy_above_hull_meV_per_atom": 59, "magnetic_order": "none"}, "notes_on_the_results": {"notes": ["The electrons are so heavy that they may hop rather than move in bands, which the calculation assumes.", "The bands are r²SCAN's, corrected by a fit to HSE06's own levels at 50 k-points. Near the edges the fit misses a point that is left out of it by about 4 meV, on average.", "The bands have a gap of 5.77 eV, against a gap of 3.96 eV in r²SCAN with spin–orbit coupling.", "Within 0.3 eV of their bottom, the conduction bands have minima at Γ (one valley), at the zone-boundary point k = (1, 0, 0) (one valley, 0.18 eV higher), at the zone-boundary point k = (0, 0, 0.5) (one valley, 0.22 eV higher) and at a point near k = (0.47, 0, 0.35) (one valley, 0.28 eV higher). Here k is in the reciprocal axes of the conventional cell. Valleys with a barrier of under 15 meV between them count as one.", "The highest power factor is sought among the dopings of 10¹⁷ to 10²¹ per cm³ that give the coefficient the carriers' own sign, and leave the Fermi level within 0.5 eV of the gap. At 600 and 900 K it is still rising at one of those limits."]}, "run_times": {"this_property": ["r²SCAN+SOC single point with band energies, 7 runs (11 atoms, 80 k-points): from 5 s (bands at 27 k-points) to 18 s (bands at 121 k-points) on 16 vCPUs, summing to 84 s.", "Gaussian-process model of a hybrid's correction to the bands, 3 runs: 3 to 4 s each on 4 vCPUs (Intel Xeon), summing to 10 s.", "HSE06+SOC single point with band energies, 2 runs (11 atoms, 36 k-points, light settings): 39 s (bands at 20 k-points) and 78 s (bands at 16 k-points) on 16 vCPUs.", "BoltzTraP2, band interpolation and Boltzmann transport (11 atoms, 11 bands, 421 irreducible k-points): 10 s on 4 vCPUs (Intel Xeon).", "BoltzTraP2, band interpolation and search for valleys (11 atoms, 11 bands, 421 irreducible k-points): 5 s on 4 vCPUs (Intel Xeon).", "Together these used 55 vCPU-minutes."]}}